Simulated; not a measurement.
{"formula": "K2Cu2GeS4", "space_group": "P2/c", "property": "Seebeck coefficient against doping and temperature", "of": {"carriers": "electrons"}, "method": {"name": "Boltzmann equation at a constant relaxation time, on HSE06's bands with spin–orbit coupling, as our own script fitted them to its levels and r²SCAN's", "program": "The DFT code and BoltzTraP2 26.3.1", "known_error": "In our only tests with gaps over 1 eV in r²SCAN, on three oxides and TiCoSb, whose gaps reach 2.2 eV, it fell short of all 14 measured coefficients, typically by a third."}, "notes": ["BoltzTraP2 interpolated the bands from 225 k-points that symmetry leaves distinct, and misses further points near the edges by about 2 meV.", "Each mass is that of one parabolic band with as many electrons and the same conductivity or Seebeck coefficient.", "The values without an axis are for grains of all orientations side by side. In so low a symmetry the axes are the conductivity's principal ones, which are found anew at each doping and temperature.", "While one sign of carrier conducts, the coefficient depends on how the relaxation time changes with energy, and not on its length. The second set of values has scattering in proportion to the density of states, which in doped crystals missed measurements by more, nearly always falling short, and sometimes had the wrong sign.", "Doping only moves the Fermi level in the static crystal's bands, which is crude at 10²¹ per cm³. Phonon drag and polarons are left out, and whether the crystal can be so doped or so heated isn't calculated.", "The remaining notes are on the crystal's structure and ground state.", "r²SCAN puts Cu's and Ag's filled d levels too high, so such a compound's gap is typically 0.6 to 1.1 eV too narrow, and can close."], "caution": "Some of these results are doubtful; see the notes after them.", "structure": {"cell": {"a": 7.082, "b": 5.337, "c": 11.118, "beta": 112.91}, "sites": [["K", "2a", 0, 0, 0], ["K", "2e", 0, 0.4742, 0.25], ["Cu", "4g", 0.5009, 0.2474, 0.028], ["Ge", "2f", 0.5, 0.7472, 0.25], ["S", "4g", 0.2955, 0.0313, 0.821], ["S", "4g", 0.2967, 0.4749, 0.5775]], "relaxed_in": "r²SCAN", "starting_structure": "a calculated one from the Open Quantum Materials Database"}, "values": {"net_doping_per_cm3": [1e+18, 1e+19, 1e+20, 1e+21], "seebeck_coefficient_microvolt_per_K": {"300 K": [-376, -189, -60, -48], "600 K": [-478, -285, -128, -69], "900 K": [-569, -373, -199, -90]}, "seebeck_coefficient_with_scattering_by_density_of_states_microvolt_per_K": {"300 K": [-320, -140, -19, 104], "600 K": [-412, -218, -54, 74], "900 K": [-486, -290, -109, 37]}, "seebeck_coefficient_by_axis_microvolt_per_K": {"best conducting": {"300 K": [-379, -192, -64, -46], "600 K": [-484, -291, -133, -66], "900 K": [-573, -378, -202, -87]}, "second": {"300 K": [-377, -190, -60, -48], "600 K": [-481, -288, -132, -67], "900 K": [-572, -376, -202, -87]}, "third": {"300 K": [-370, -182, -47, -59], "600 K": [-463, -269, -108, -83], "900 K": [-553, -358, -185, -104]}}, "conductivity_over_relaxation_time_1e18_per_ohm_m_s": {"300 K": [0.068, 0.66, 5.4, 19], "600 K": [0.056, 0.55, 4.3, 16], "900 K": [0.035, 0.34, 2.8, 13]}, "conductivity_over_relaxation_time_by_axis_1e18_per_ohm_m_s": {"best conducting": {"300 K": [0.087, 0.86, 7.4, 28], "600 K": [0.075, 0.73, 6.0, 23], "900 K": [0.048, 0.47, 4.0, 18]}, "second": {"300 K": [0.069, 0.68, 5.6, 22], "600 K": [0.058, 0.57, 4.5, 17], "900 K": [0.037, 0.36, 3.0, 14]}, "third": {"300 K": [0.046, 0.44, 3.1, 6.9], "600 K": [0.035, 0.34, 2.4, 6.9], "900 K": [0.02, 0.2, 1.6, 6.2]}}, "fermi_level_above_the_conduction_band_bottom_eV": {"300 K": [-0.05, 0.02, 0.17, 0.37], "600 K": [-0.16, -0.03, 0.13, 0.33], "900 K": [-0.32, -0.14, 0.06, 0.28]}, "conductivity_mass_in_electron_masses": {"300 K": [0.42, 0.43, 0.53, 1.5], "600 K": [0.5, 0.52, 0.66, 1.8], "900 K": [0.8, 0.82, 0.99, 2.2]}, "seebeck_mass_in_electron_masses": {"300 K": [0.4, 0.41, 0.44, 1.6], "600 K": [0.45, 0.45, 0.53, 1.2], "900 K": [0.6, 0.61, 0.68, 1.1]}, "highest_power_factor_over_relaxation_time_1e10_W_per_m_K2_s": {"300 K": 4.3, "600 K": 7.7, "900 K": 12}, "doping_at_that_power_factor_per_cm3": {"300 K": 1e+21, "600 K": 7e+20, "900 K": 3e+20}, "seebeck_coefficient_at_that_power_factor_microvolt_per_K": {"300 K": -48, "600 K": -77, "900 K": -142}, "with_a_coefficient_of_at_least_100_microvolt_per_K": {"highest_power_factor_over_relaxation_time_1e10_W_per_m_K2_s": {"300 K": 2.5, "600 K": 7.1}, "doping_at_that_power_factor_per_cm3": {"300 K": 2e+19, "600 K": 2e+20}, "seebeck_coefficient_at_that_power_factor_microvolt_per_K": {"300 K": -138, "600 K": -100}}, "gap_of_these_bands_eV": 2.6}, "ground_state": {"method": "r²SCAN", "program": "dft", "energy_above_hull_meV_per_atom": 8, "magnetic_order": "none"}, "notes_on_the_results": {"notes": ["The bands are r²SCAN's, corrected by a fit to HSE06's own levels at 36 k-points. Near the edges the fit misses a point that is left out of it by about 7 meV, on average.", "The bands have a gap of 2.60 eV, against a gap of 1.69 eV in r²SCAN with spin–orbit coupling.", "Within 0.3 eV of their bottom, the conduction bands have minima at Γ (one valley). Near the valence band's top the fit misses one of HSE06's own levels by 31 meV.", "The highest power factor is sought among the dopings of 10¹⁷ to 10²¹ per cm³ that give the coefficient the carriers' own sign, and leave the Fermi level within 0.5 eV of the gap. At 300 K it is still rising at one of those limits. At 300 and 600 K its coefficient is under 100 μV/K in size, so the carriers' own conduction of heat would leave a poor thermoelectric."]}, "run_times": {"this_property": ["r²SCAN+SOC single point with band energies, 7 runs (18 atoms, 32 k-points): from 28 s (bands at 5 k-points) to 97 s (bands at 39 k-points) on 16 vCPUs, summing to 6.9 min.", "Gaussian-process model of a hybrid's correction to the bands, 3 runs: 1 to 2 s each on 4 vCPUs (Intel Xeon), summing to 5 s.", "HSE06+SOC single point with band energies, 4 runs (18 atoms, 12 k-points, light settings): from 48 s (bands at 6 k-points) to 79 s (bands at 9 k-points) on 32 vCPUs (AMD EPYC), summing to 4.4 min.", "BoltzTraP2, band interpolation and Boltzmann transport (18 atoms, 11 bands, 225 irreducible k-points): 5 s on 4 vCPUs (Intel Xeon).", "BoltzTraP2, band interpolation and search for valleys (18 atoms, 11 bands, 225 irreducible k-points): 4 s on 4 vCPUs (Intel Xeon).", "Together these used 4.2 vCPU-hours."]}}